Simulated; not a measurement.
{"formula": "SrMgIr", "space_group": "Pnma", "property": "relaxed structure and formation energy", "method": {"name": "r²SCAN", "program": "our DFT code", "known_error": "On alloys and other crystals with few anions or none in our tests, it missed measured formation enthalpies by 0.05 eV per atom and volumes by 1.5% on average. Its competing phases and elements may have used any of our builds. Put on one zero, their energies agreed within 0.13 meV per atom in nine of ten, but about one magnetic run in fifty ended in another state."}, "notes": ["A learned potential took the relaxation's first steps, and DFT finished it. No distortion of lower symmetry was looked for, except any that an order of spins or orbitals brings, so the crystal may be unstable against one.", "The values with spin–orbit coupling rest on a further run, with no atom moved. All the others leave it out. In our tests on six compounds, our DFT code and VASP differed by 0.01 eV per atom on average in the coupling's effect on the formation energy.", "The hull is built from a list of measured and predicted phases of these elements, in the same method. Most of those were relaxed by a learned potential and then loosely by DFT, which in a few left the potential's cell as it was.", "In our tests the cohesive energies of 22 transition metals missed by 0.4 eV per atom on average, and a compound carries its elements' errors in proportion.", "The states at the Fermi level are averaged over about 0.1 eV.", "The formation energy is relative to fcc Sr (ferromagnetic in r²SCAN, unlike the real metal; the moments lower that metal by about 8 meV per Sr atom), hcp Mg and fcc Ir.", "Our list of phases has no other structure of this formula, so none was compared."], "structure": {"cell": {"a": 7.481, "b": 4.321, "c": 8.486}, "sites": [["Sr", "4c", 0.0258, 0.25, 0.1751], ["Mg", "4c", 0.1355, 0.25, 0.559], ["Ir", "4c", 0.2794, 0.25, 0.8761]], "relaxed_in": "r²SCAN", "before_relaxation": {"source": "a calculated one from the Alexandria database", "space_group": "Pnma", "cell": {"a": 7.525, "b": 4.367, "c": 8.525}, "sites": [["Sr", "4c", 0.0255, 0.25, 0.1753], ["Mg", "4c", 0.1369, 0.25, 0.5597], ["Ir", "4c", 0.2793, 0.25, 0.8761]]}}, "values": {"formation_energy_eV_per_atom": -0.259, "energy_above_hull_meV_per_atom": 77, "cohesive_energy_eV_per_atom": 3.8, "band_gap_eV": 0.0, "states_at_fermi_level_per_eV_per_atom": 0.45, "unenhanced_sommerfeld_coefficient_mJ_per_K2_per_mol_of_atoms": 1.05, "density_g_per_cm3": 7.36, "volume_Å3_per_atom": 22.86, "magnetic_order": "none", "formation_energy_with_spin_orbit_eV_per_atom": -0.223, "band_gap_with_spin_orbit_eV": 0.0, "states_at_fermi_level_with_spin_orbit_per_eV_per_atom": 0.47, "dimensions_of_bonding": 3, "is_polar": false, "nearest_neighbours_Å": {"Mg–Ir": 2.72, "Sr–Ir": 3.11}, "neighbours": {"Sr": "5 Ir (2 at 3.11 and 3 at 3.17 Å), 6 Mg at 3.35 to 3.53 Å and 2 Sr at 3.69 Å", "Mg": "4 Ir (1 at 2.72, 2 at 2.74 and 1 at 2.90 Å), 2 Mg at 3.13 Å and 6 Sr at 3.35 to 3.53 Å [distorted cuboctahedron]", "Ir": "4 Mg (1 at 2.72, 2 at 2.74 and 1 at 2.90 Å) and 5 Sr (2 at 3.11 and 3 at 3.17 Å)"}, "lowest_mixture_of_other_formulas": [{"formula": "SrMg2Ir", "space_group": "Cmcm", "share_of_atoms": 0.667, "formation_energy_eV_per_atom": -0.323, "structure_is_from": "OQMD"}, {"formula": "SrIr", "space_group": "P6_3/mmc", "share_of_atoms": 0.333, "formation_energy_eV_per_atom": -0.361, "structure_is_by_analogy": true}], "energy_above_that_mixture_meV_per_atom": 77}, "notes_on_the_results": {"notes": ["No lower state came from starting with parallel or opposed spins."]}, "run_times": {"relaxation_and_ground_state": ["The learned potential PET-MAD, first guess at the structure, which DFT may not use (12 atoms): 12 s on 4 vCPUs (Intel Xeon).", "Our DFT code, r²SCAN single point, 7 runs (12 atoms): from 12 s (128 k-points, light settings) to 34 s (128 k-points, spin-polarised, light settings) on 4 vCPUs (AMD EPYC), summing to 2.6 min.", "Our DFT code, r²SCAN single point, 4 runs: from 11 s (12 atoms, 320 k-points) to 24 s (24 atoms, 64 k-points, spin-polarised, light settings) on 16 vCPUs (AMD EPYC), summing to 61 s.", "Our DFT code, r²SCAN relaxation (12 atoms, 144 k-points, 4 steps): 11 s on 16 vCPUs (AMD EPYC).", "Our DFT code, r²SCAN single point with band energies (12 atoms, 168 k-points, bands at 170 k-points): 10 s on 16 vCPUs (AMD EPYC).", "Our DFT code, r²SCAN single point with density of states (12 atoms, 72 k-points, 576-point k-mesh for the density of states): 11 s on 16 vCPUs (AMD EPYC).", "Our DFT code, r²SCAN+SOC single point with density of states (12 atoms, 72 k-points, 576-point k-mesh for the density of states): 34 s on 16 vCPUs (AMD EPYC).", "Together these used 45 vCPU-minutes."]}}